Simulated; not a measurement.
{"material": "amorphous C₅₅Si₂₇N₁₁H₇ at 2.098 g/cm³", "nominal_atomic_percent": {"C": 55.0, "H": 7.0, "N": 11.0, "Si": 27.0}, "how_its_cells_were_made": "Learned potentials (NEPs) cooled 6 melts of about 106 atoms (starting temperature 3900 to 4000 K) at 8.6 to 35 K/ps, at the stated density. Of several coolings of each, the amorphous one of lowest energy was annealed by the learned potential PET-MAD. The amorphous ones were 3 from NEP89. VASP, in r²SCAN+rVV10 without spin, then relaxed each glass's atoms at 0 K. Springs hindered gas molecules from forming while it was hot, and where there is Si they also hinder any O from bonding to C or H. The density is an input. So fast a quench leaves far more dangling bonds than a real film has, and the composition may really crystallise or unmix.", "cell": "Number 2 of 3. One cell's values scatter about the glass's.", "atoms_in_the_cell": {"C": 57, "H": 7, "N": 11, "Si": 28}, "structure": {"method": "A learned potential's quench, last relaxed in r²SCAN+rVV10 by our DFT code.", "cubic_cell_side_angstrom": 10.891, "positions_angstrom": {"C": [[0.4, 1.53, 0.78], [8.23, 7.04, 6.91], [3.4, 7.69, 1.35], [6.77, 7.46, 6.87], [8.88, 0.3, 1.11], [0.56, 6.99, 4.83], [7.22, 0.44, 9.4], [6.44, 0.38, 4.01], [1.06, 0.52, 1.75], [9.45, 10.02, 5.0], [4.16, 5.8, 8.51], [10.7, 1.79, 5.07], [7.77, 9.63, 6.94], [8.42, 5.57, 6.93], [8.96, 7.41, 8.3], [0.02, 5.61, 1.2], [5.74, 3.76, 2.9], [9.76, 0.58, 7.76], [9.75, 9.85, 3.68], [5.05, 8.88, 3.84], [9.28, 2.77, 10.06], [2.98, 8.89, 1.59], [3.14, 0.43, 9.46], [6.19, 3.25, 9.59], [8.7, 9.11, 5.83], [6.43, 2.34, 1.01], [4.33, 5.96, 9.72], [0.19, 4.29, 1.26], [10.5, 8.17, 1.09], [4.29, 0.82, 10.15], [4.13, 5.46, 7.24], [0.14, 9.22, 0.15], [10.78, 6.85, 0.99], [3.99, 5.75, 3.83], [6.54, 1.82, 3.7], [5.31, 4.6, 0.65], [5.97, 3.48, 0.14], [6.49, 8.77, 6.82], [4.63, 4.87, 4.76], [4.28, 5.67, 2.49], [8.85, 7.77, 5.76], [8.55, 6.26, 9.13], [5.52, 3.84, 4.3], [3.98, 6.47, 1.3], [4.34, 5.07, 6.09], [8.26, 5.2, 8.32], [1.44, 7.49, 5.53], [5.15, 4.65, 2.06], [1.32, 3.3, 9.34], [6.4, 2.56, 2.49], [5.82, 0.12, 5.22], [6.1, 2.68, 4.82], [10.08, 1.96, 3.65], [10.09, 10.48, 8.87], [4.59, 5.77, 0.15], [7.54, 10.0, 9.82], [2.24, 2.94, 8.62]], "H": [[5.59, 3.94, 8.98], [6.05, 6.68, 6.66], [9.04, 2.3, 3.67], [4.89, 7.84, 3.54], [10.04, 7.33, 8.1], [3.27, 6.46, 4.23], [8.58, 6.23, 10.21]], "N": [[3.47, 9.55, 6.34], [2.63, 1.56, 6.12], [7.71, 8.73, 2.11], [4.91, 1.71, 7.61], [1.86, 2.67, 3.39], [3.94, 0.68, 2.21], [6.02, 10.33, 1.32], [2.54, 10.68, 3.95], [1.5, 8.24, 8.31], [2.12, 10.55, 9.98], [1.04, 10.2, 6.32]], "Si": [[7.59, 9.88, 0.81], [10.5, 0.23, 6.05], [0.84, 9.42, 9.24], [9.7, 2.38, 8.14], [1.72, 9.98, 0.74], [0.15, 3.07, 10.74], [9.33, 8.35, 2.66], [8.91, 4.78, 5.4], [8.05, 1.63, 0.11], [1.91, 8.73, 6.79], [3.19, 1.62, 7.79], [8.63, 9.19, 8.59], [5.04, 0.77, 0.93], [7.8, 0.57, 7.45], [2.4, 1.12, 2.84], [3.76, 9.94, 2.98], [1.53, 2.55, 5.15], [6.44, 9.71, 2.93], [10.23, 0.08, 10.75], [5.64, 1.51, 9.15], [0.31, 2.87, 2.44], [9.69, 6.79, 4.4], [5.1, 9.4, 5.7], [7.95, 3.54, 8.94], [10.17, 0.38, 2.61], [5.98, 1.6, 6.27], [2.49, 10.78, 5.62], [10.55, 3.38, 6.18]]}}, "density": {"method": "It's an input.", "g_per_cm3": 2.1}, "pressure": {"method": "The static pressure at that density, in r²SCAN+rVV10 by our DFT code.", "known_error": "It was within 1.5 GPa of VASP's in 19 films. It depends on the quench, and isn't a prediction of a deposited film's stress.", "gpa": -0.6}, "thermal_conductivity": {"method": "Calculated by the harmonic theory of Allen and Feldman, in r²SCAN+rVV10 without spin, by our plane-wave PAW DFT code. That relaxed the cell's atoms again at its volume, to 0.003 eV/Å, and found its force constants by perturbation theory, at 500 eV and the k-point (¼, ¼, ¼). They were interpolated to 4×4×4 wavevectors. The long-ranged forces of the Born charges are left out in this cell, where the filled and empty levels at that k-point, which may be a defect's, lie within 0.5 eV, and the levels there are smeared by 0.05 eV. A mode's diffusivity sums its couplings to the others by the heat flux, and we gave that sum's delta function a Gaussian's standard deviation of 2 meV, which is four spacings of the lower half of the modes. The modes have Bose–Einstein statistics, and the structure is frozen at every temperature. Anharmonicity, the long free paths of sound waves, any electrons' heat and a film's interfaces are left out.", "known_error": "It failed its check, and can read far too low. For 17 films of silicon nitride, silicon and carbon at room temperature, it gave a median 0.7 of the measured value, and 0.4 to 1.0 for eight in ten. It told them apart no better than one constant does. Hydrogenated silicon came out at a third of the measured value, and a bulk diamond-like carbon at under a tenth. Three carbon films read 0.8 to 1.5 at room temperature, and 0.4 to 0.9 at 100 K.", "cautions": ["Some of these results are doubtful; see the notes after them."], "at_300_k_w_per_m_k": 0.971, "along_x_y_and_z_at_300_k_w_per_m_k": [0.662, 0.762, 1.49], "by_temperature_w_per_m_k": {"100 K": 0.402, "150 K": 0.615, "200 K": 0.772, "250 K": 0.886, "300 K": 0.971, "400 K": 1.08, "500 K": 1.15, "600 K": 1.2}, "notes_on_the_results": {"cautions": ["In this cell, halving or doubling the Gaussian changes the value at 100 K by 11%."]}}, "notes_on_the_results": {"remarks": ["3 of the 6 melts ended with crystallites or stacked layers, and are left out."]}, "run_times": ["r²SCAN+rVV10 relaxation, perturbation theory and Allen–Feldman sums in our DFT code (103 atoms): 501 s on 16 vCPUs (AMD EPYC)."]}